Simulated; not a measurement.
{"formula": "MgHgZn2S4", "space_group": "I-42m", "property": "point defect", "of": {"defect": "Li on Mg's site"}, "method": {"name": "HSE06 supercell at one k-point, with the atoms held where r²SCAN left them after a search in PBEsol, and corrected for its size", "program": "VASP 6.6.1, with our DFT code for the band gap and the permittivities, and pydefect 0.10.1 for the correction"}, "notes": ["Charges from +1 to −1 were calculated, in a supercell of 48 atoms whose images lie 10.4 Å apart. There, at one mean-value k-point, away from Γ, VASP relaxed nine defect structures with PBEsol, and then, with r²SCAN, the best at each charge that the defect held. A relaxation stops, often at its first step in the second functional, once it is predicted to gain under 4 meV more in the first or 8 meV in the second, and that gain is counted. One that runs out of steps may have up to 50 meV left. The size correction (after Kumagai and Oba) uses a static permittivity of 9.9.", "VASP then ran HSE06 on four of the defect's structures and on the perfect cell, with the atoms held. Those are the states that were stable in r²SCAN or might become so, and the hybrid hasn't tested any other charge. The valence-band top is the perfect cell's highest level, moved by r²SCAN's step from its k-point to the true top, and the gap of 2.7 eV is HSE06's by our DFT code. These values leave out spin–orbit coupling, which hardly changes the ground state's gap.", "This Li has no valence electron left to give once the defect's charge is −1, so at +1 the further holes are on the host's atoms. Only the nearest neighbours are listed, so longer bonds may be left out.", "The remaining notes are on the crystal's structure and ground state.", "The gap in r²SCAN is typically 20 to 30% too narrow, by our tests."], "caution": "Some of these results are doubtful; see the notes after them.", "structure": {"cell": {"a": 5.544, "c": 11.337}, "sites": [["Mg", "2a", 0, 0, 0], ["Hg", "2b", 0, 0, 0.5], ["Zn", "4d", 0, 0.5, 0.25], ["S", "8i", 0.2406, 0.2406, 0.1358]], "relaxed_in": "r²SCAN", "starting_structure": "a calculated one from the Alexandria database"}, "values": {"host_band_gap_eV": 2.68, "stable_charges": [1, -1], "transition_levels": [{"charges": "+1/-1", "above_valence_band_eV": 0.7, "below_conduction_band_eV": 1.98}]}, "ground_state": {"method": "r²SCAN", "program": "our DFT code", "energy_above_hull_meV_per_atom": 31, "magnetic_order": "none"}, "notes_on_the_results": {"notes": ["As the Fermi level rises through the gap, the defect's charge goes from +1 to −1. (+1/−1) lies 0.70 eV above the valence-band top and 1.98 eV below the conduction-band bottom. It takes more than one electron at once (negative U), and there the charge 0 lies 0.44 eV higher.", "Counting from the valence-band top, the study from r²SCAN's energies, in the same gap, has (+1/−1) at 0.60 eV.", "At a charge of −1, it has 4 S at 2.39 Å, where Mg had 4 S at 2.44 Å. At a charge of +1, it has 4 S at 2.29 to 2.42 Å, where Mg had 4 S at 2.44 Å, and lies 0.4 Å off the site, and 2 S atoms have moved 0.9 Å off their sites, and two S have formed a bond of 2.12 Å.", "HSE06 often makes so wide a gap too narrow, by a few tenths of an eV or, in the widest, by over 2 eV, so levels may lie further from one edge or both than is given, and one just inside the true gap may be missed."], "on_the_method": {"known_error": "Only two deep acceptors' levels were checked, which were 0.06 and 0.13 eV deeper than measured."}}, "run_times": {"this_property": ["Our DFT code, r²SCAN single point (8 atoms, 75 k-points): 6 s on 4 vCPUs (AMD EPYC).", "Our DFT code, HSE06 single point (8 atoms, 75 k-points): 24 s on 16 vCPUs (AMD EPYC).", "Our DFT code, r²SCAN single point with band energies (8 atoms, 147 k-points, bands at 4 k-points): 8 s on 4 vCPUs (AMD EPYC).", "Our DFT code, r²SCAN DFPT Γ-point phonons, permittivity and Born charges with their ground state (8 atoms, 5×5×5 k-mesh, further k-points of its own for the field's response): 35 s on 16 vCPUs (AMD EPYC).", "pydefect, finite-size charge corrections, 16 runs: 2 to 3 s each on 4 vCPUs (AMD EPYC), summing to 46 s.", "Its runs, timed or not, include those on the perfect crystal, and the semilocal search for the defect's structures."]}}